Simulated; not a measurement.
{"series": "On amorphous HfO₂ with 6.7 F per nm², Si(CH₃)₃L hands one L to one Hf atom, and leaves with one of the surface's halogen atoms", "what_changes": "the ligand L", "about": "These values are gathered from the members' own records, and the series may have further members that aren't given here. A pair of members is compared in the methods that have both. The methods disagree on it if two put it in opposite orders, each by more than any stated margin, and it's otherwise too close to tell if one is within that margin. Signs are counted likewise. A percentage is null where the mean size is within the margin. Agreement between methods doesn't show that they're right.", "quantities": [{"quantity": "the barrier from the lowest earlier minimum on the surface to the saddle, in eV", "methods_and_checks": ["A model of a step in thermal atomic layer etching. Materials and reagents are varied systematically, so this pair needn't be a known or workable etch. A star marks what is bound to the surface. Each gas is the one written molecule, though some would condense or form dimers, as those of Al and Ga do strongly. Plane-wave PAW DFT on slabs in the DFT code, with no zero-point terms. A learned potential proposed the structures, r²SCAN+rVV10 converged them, and any other method is a single point on those. This sort missed our check against the temperatures at which chlorosilanes begin to exchange Cl for F on fluoride powders, which tests only an order. Over 14 cases, the path's highest point over the free reagent in r²SCAN+rVV10 put 16 of 22 like pairs (73%) in the measured order, where the mark was 75% and chance gives 50%. No other reagent or sort of surface was tested. Si(CH₃)₄, which doesn't react, lay above SiCl₄ on 5 of the 5 fluorides that have both values, where the mark was 5 of 6. No single step's measured barrier was found. RPBE has no dispersion term, so can put a state that dispersion binds, as it does a large adsorbed molecule, far too high. The methods' agreement is therefore also counted without it. A search with twice the effort and another seed led DFT to a highest saddle or a product over 0.1 eV lower in 8 of 28 repeated cases (by up to 1.19 eV), and to another sort of outcome in 3. On bare oxides alone, it found a lower one in 4 of 7. "], "members": [{"member": "CH₃", "note": "F* + Si(CH₃)₄ → CH₃* + SiF(CH₃)₃. Si goes to a terminal F of the same Hf atom. The whole face can rebuild to a lower form. Its starting surface lies 0.2 eV above its lowest form. Its own record lists a doubt.", "r²SCAN+rVV10": 1.95, "HSE06-D3(BJ)": 2.16, "rev-vdW-DF2": 1.96, "RPBE": 2.07, "ωB97M-V": 1.95}, {"member": "Cl", "note": "F* + SiCl(CH₃)₃ → Cl* + SiF(CH₃)₃. Si goes to a terminal F of the same Hf atom. The whole face can rebuild to a lower form. Its starting surface lies 0.2 eV above its lowest form. Its own record lists a doubt. It counts from the gas bound at another site.", "r²SCAN+rVV10": 1.01, "HSE06-D3(BJ)": 1.12, "rev-vdW-DF2": 0.98, "RPBE": 0.96, "ωB97M-V": 0.94}, {"member": "NMe₂", "note": "F* + Si(CH₃)₃(NMe₂) → NMe₂* + SiF(CH₃)₃. NMe₂ is dimethylamide. Si goes to a terminal F of the same Hf atom. No path was converged up to one of its minima, so a higher saddle may lie there. The whole face can rebuild to a lower form. Its starting surface lies 0.2 eV above its lowest form. Its own record lists a doubt. It counts from the gas bound at another site.", "r²SCAN+rVV10": 1.61, "HSE06-D3(BJ)": 1.78, "rev-vdW-DF2": 1.53, "RPBE": 1.05, "ωB97M-V": 1.69}], "agreement": {"margin": 0.03, "all methods but RPBE": {"on_each_member's_sign": {"agree": 3, "disagree": 0}, "on_each_pair's_order": {"agree": 3, "disagree": 0}}, "all methods": {"on_each_member's_sign": {"agree": 3, "disagree": 0}, "on_each_pair's_order": {"agree": 3, "disagree": 0}}, "HSE06-D3(BJ) against r²SCAN+rVV10": {"on_each_member's_sign": {"agree": 3, "disagree": 0}, "on_each_pair's_order": {"agree": 3, "disagree": 0}, "mean_difference": 0.163, "mean_absolute_difference_as_percent_of_the_mean_size": 10.7, "mean_absolute_difference_in_changes_between_members_as_percent_of_their_mean_size": 10.6}, "rev-vdW-DF2 against r²SCAN+rVV10": {"on_each_member's_sign": {"agree": 3, "disagree": 0}, "on_each_pair's_order": {"agree": 3, "disagree": 0}, "mean_difference": -0.0333, "mean_absolute_difference_as_percent_of_the_mean_size": 2.6, "mean_absolute_difference_in_changes_between_members_as_percent_of_their_mean_size": 9.6}, "ωB97M-V against r²SCAN+rVV10": {"on_each_member's_sign": {"agree": 3, "disagree": 0}, "on_each_pair's_order": {"agree": 3, "disagree": 0}, "mean_difference": 0.00333, "mean_absolute_difference_as_percent_of_the_mean_size": 3.3, "mean_absolute_difference_in_changes_between_members_as_percent_of_their_mean_size": 16.0}, "RPBE against r²SCAN+rVV10": {"on_each_member's_sign": {"agree": 3, "disagree": 0}, "on_each_pair's_order": {"agree": 3, "disagree": 0}, "mean_difference": -0.163, "mean_absolute_difference_as_percent_of_the_mean_size": 16.0, "mean_absolute_difference_in_changes_between_members_as_percent_of_their_mean_size": 72.3}}}, {"quantity": "the largest rise on the whole way from the reactants to the products, any desorption included, in eV", "methods_and_checks": ["A model of a step in thermal atomic layer etching. Materials and reagents are varied systematically, so this pair needn't be a known or workable etch. A star marks what is bound to the surface. Each gas is the one written molecule, though some would condense or form dimers, as those of Al and Ga do strongly. Plane-wave PAW DFT on slabs in the DFT code, with no zero-point terms. A learned potential proposed the structures, r²SCAN+rVV10 converged them, and any other method is a single point on those. This sort missed our check against the temperatures at which chlorosilanes begin to exchange Cl for F on fluoride powders, which tests only an order. Over 14 cases, the path's highest point over the free reagent in r²SCAN+rVV10 put 16 of 22 like pairs (73%) in the measured order, where the mark was 75% and chance gives 50%. No other reagent or sort of surface was tested. Si(CH₃)₄, which doesn't react, lay above SiCl₄ on 5 of the 5 fluorides that have both values, where the mark was 5 of 6. No single step's measured barrier was found. RPBE has no dispersion term, so can put a state that dispersion binds, as it does a large adsorbed molecule, far too high. The methods' agreement is therefore also counted without it. A search with twice the effort and another seed led DFT to a highest saddle or a product over 0.1 eV lower in 8 of 28 repeated cases (by up to 1.19 eV), and to another sort of outcome in 3. On bare oxides alone, it found a lower one in 4 of 7. "], "members": [{"member": "CH₃", "note": "F* + Si(CH₃)₄ → CH₃* + SiF(CH₃)₃. Si goes to a terminal F of the same Hf atom. The whole face can rebuild to a lower form. Its starting surface lies 0.2 eV above its lowest form. Its own record lists a doubt.", "r²SCAN+rVV10": 1.95, "HSE06-D3(BJ)": 2.16, "rev-vdW-DF2": 1.96, "RPBE": 2.35, "ωB97M-V": 1.95}, {"member": "Cl", "note": "F* + SiCl(CH₃)₃ → Cl* + SiF(CH₃)₃. Si goes to a terminal F of the same Hf atom. The whole face can rebuild to a lower form. Its starting surface lies 0.2 eV above its lowest form. In r²SCAN+rVV10 it is the leaving molecule's desorption (with any later settling of the surface), after the exchange, from the most strongly bound state that a separate search found, into which no path was calculated. Along the path alone it's 1.01 eV. Its own record lists a doubt.", "r²SCAN+rVV10": 1.12, "HSE06-D3(BJ)": 1.22, "rev-vdW-DF2": 0.98, "RPBE": 1.01, "ωB97M-V": 1.17}, {"member": "NMe₂", "note": "F* + Si(CH₃)₃(NMe₂) → NMe₂* + SiF(CH₃)₃. NMe₂ is dimethylamide. Si goes to a terminal F of the same Hf atom. No path was converged up to one of its minima, so a higher saddle may lie there. The whole face can rebuild to a lower form. Its starting surface lies 0.2 eV above its lowest form. Its own record lists a doubt. It counts from the gas bound at another site.", "r²SCAN+rVV10": 1.61, "HSE06-D3(BJ)": 1.78, "rev-vdW-DF2": 1.53, "RPBE": 1.35, "ωB97M-V": 1.69}], "agreement": {"margin": 0.03, "all methods but RPBE": {"on_each_member's_sign": {"agree": 3, "disagree": 0}, "on_each_pair's_order": {"agree": 3, "disagree": 0}}, "all methods": {"on_each_member's_sign": {"agree": 3, "disagree": 0}, "on_each_pair's_order": {"agree": 3, "disagree": 0}}, "HSE06-D3(BJ) against r²SCAN+rVV10": {"on_each_member's_sign": {"agree": 3, "disagree": 0}, "on_each_pair's_order": {"agree": 3, "disagree": 0}, "mean_difference": 0.16, "mean_absolute_difference_as_percent_of_the_mean_size": 10.3, "mean_absolute_difference_in_changes_between_members_as_percent_of_their_mean_size": 13.3}, "rev-vdW-DF2 against r²SCAN+rVV10": {"on_each_member's_sign": {"agree": 3, "disagree": 0}, "on_each_pair's_order": {"agree": 3, "disagree": 0}, "mean_difference": -0.07, "mean_absolute_difference_as_percent_of_the_mean_size": 4.9, "mean_absolute_difference_in_changes_between_members_as_percent_of_their_mean_size": 18.1}, "ωB97M-V against r²SCAN+rVV10": {"on_each_member's_sign": {"agree": 3, "disagree": 0}, "on_each_pair's_order": {"agree": 3, "disagree": 0}, "mean_difference": 0.0433, "mean_absolute_difference_as_percent_of_the_mean_size": 2.8, "mean_absolute_difference_in_changes_between_members_as_percent_of_their_mean_size": 9.6}, "RPBE against r²SCAN+rVV10": {"on_each_member's_sign": {"agree": 3, "disagree": 0}, "on_each_pair's_order": {"agree": 3, "disagree": 0}, "mean_difference": 0.01, "mean_absolute_difference_as_percent_of_the_mean_size": 16.5, "mean_absolute_difference_in_changes_between_members_as_percent_of_their_mean_size": 79.5}}}, {"quantity": "the saddle's energy from the gas, in eV", "methods_and_checks": ["A model of a step in thermal atomic layer etching. Materials and reagents are varied systematically, so this pair needn't be a known or workable etch. A star marks what is bound to the surface. Each gas is the one written molecule, though some would condense or form dimers, as those of Al and Ga do strongly. Plane-wave PAW DFT on slabs in the DFT code, with no zero-point terms. A learned potential proposed the structures, r²SCAN+rVV10 converged them, and any other method is a single point on those. This sort missed our check against the temperatures at which chlorosilanes begin to exchange Cl for F on fluoride powders, which tests only an order. Over 14 cases, the path's highest point over the free reagent in r²SCAN+rVV10 put 16 of 22 like pairs (73%) in the measured order, where the mark was 75% and chance gives 50%. No other reagent or sort of surface was tested. Si(CH₃)₄, which doesn't react, lay above SiCl₄ on 5 of the 5 fluorides that have both values, where the mark was 5 of 6. No single step's measured barrier was found. RPBE has no dispersion term, so can put a state that dispersion binds, as it does a large adsorbed molecule, far too high. The methods' agreement is therefore also counted without it. A search with twice the effort and another seed led DFT to a highest saddle or a product over 0.1 eV lower in 8 of 28 repeated cases (by up to 1.19 eV), and to another sort of outcome in 3. On bare oxides alone, it found a lower one in 4 of 7. "], "members": [{"member": "CH₃", "note": "F* + Si(CH₃)₄ → CH₃* + SiF(CH₃)₃. Si goes to a terminal F of the same Hf atom. The whole face can rebuild to a lower form. Its starting surface lies 0.2 eV above its lowest form. Its own record lists a doubt.", "r²SCAN+rVV10": 1.28, "HSE06-D3(BJ)": 1.33, "rev-vdW-DF2": 1.44, "RPBE": 2.35, "ωB97M-V": 1.24}, {"member": "Cl", "note": "F* + SiCl(CH₃)₃ → Cl* + SiF(CH₃)₃. Si goes to a terminal F of the same Hf atom. The whole face can rebuild to a lower form. Its starting surface lies 0.2 eV above its lowest form. Its own record lists a doubt.", "r²SCAN+rVV10": 0.11, "HSE06-D3(BJ)": 0.14, "rev-vdW-DF2": 0.25, "RPBE": 1.01, "ωB97M-V": 0.06}, {"member": "NMe₂", "note": "F* + Si(CH₃)₃(NMe₂) → NMe₂* + SiF(CH₃)₃. NMe₂ is dimethylamide. Si goes to a terminal F of the same Hf atom. No path was converged up to one of its minima, so a higher saddle may lie there. The whole face can rebuild to a lower form. Its starting surface lies 0.2 eV above its lowest form. Its own record lists a doubt.", "r²SCAN+rVV10": 0.05, "HSE06-D3(BJ)": 0.12, "rev-vdW-DF2": 0.25, "RPBE": 1.35, "ωB97M-V": 0.02}], "agreement": {"margin": 0.03, "all methods but RPBE": {"on_each_member's_sign": {"agree": 2, "disagree": 0, "too_close_to_tell": 1}, "on_each_pair's_order": {"agree": 2, "disagree": 0, "too_close_to_tell": 1}}, "all methods": {"on_each_member's_sign": {"agree": 2, "disagree": 0, "too_close_to_tell": 1}, "on_each_pair's_order": {"agree": 2, "disagree": 1}}, "HSE06-D3(BJ) against r²SCAN+rVV10": {"on_each_member's_sign": {"agree": 3, "disagree": 0}, "on_each_pair's_order": {"agree": 2, "disagree": 0, "too_close_to_tell": 1}, "mean_difference": 0.05, "mean_absolute_difference_as_percent_of_the_mean_size": 10.4, "mean_absolute_difference_in_changes_between_members_as_percent_of_their_mean_size": 3.3}, "rev-vdW-DF2 against r²SCAN+rVV10": {"on_each_member's_sign": {"agree": 3, "disagree": 0}, "on_each_pair's_order": {"agree": 2, "disagree": 0, "too_close_to_tell": 1}, "mean_difference": 0.167, "mean_absolute_difference_as_percent_of_the_mean_size": 34.7, "mean_absolute_difference_in_changes_between_members_as_percent_of_their_mean_size": 4.9}, "ωB97M-V against r²SCAN+rVV10": {"on_each_member's_sign": {"agree": 2, "disagree": 0, "too_close_to_tell": 1}, "on_each_pair's_order": {"agree": 3, "disagree": 0}, "mean_difference": -0.04, "mean_absolute_difference_as_percent_of_the_mean_size": 8.3, "mean_absolute_difference_in_changes_between_members_as_percent_of_their_mean_size": 1.6}, "RPBE against r²SCAN+rVV10": {"on_each_member's_sign": {"agree": 3, "disagree": 0}, "on_each_pair's_order": {"agree": 2, "disagree": 1}, "mean_difference": 1.09, "mean_absolute_difference_as_percent_of_the_mean_size": 227.1, "mean_absolute_difference_in_changes_between_members_as_percent_of_their_mean_size": 32.5}}}, {"quantity": "the adsorption energy, in eV", "methods_and_checks": ["A model of a step in thermal atomic layer etching. Materials and reagents are varied systematically, so this pair needn't be a known or workable etch. A star marks what is bound to the surface. Each gas is the one written molecule, though some would condense or form dimers, as those of Al and Ga do strongly. Plane-wave PAW DFT on slabs in the DFT code, with no zero-point terms. A learned potential proposed the structures, r²SCAN+rVV10 converged them, and any other method is a single point on those. This sort missed our check against the temperatures at which chlorosilanes begin to exchange Cl for F on fluoride powders, which tests only an order. Over 14 cases, the path's highest point over the free reagent in r²SCAN+rVV10 put 16 of 22 like pairs (73%) in the measured order, where the mark was 75% and chance gives 50%. No other reagent or sort of surface was tested. Si(CH₃)₄, which doesn't react, lay above SiCl₄ on 5 of the 5 fluorides that have both values, where the mark was 5 of 6. No single step's measured barrier was found. RPBE has no dispersion term, so can put a state that dispersion binds, as it does a large adsorbed molecule, far too high. The methods' agreement is therefore also counted without it. A search with twice the effort and another seed led DFT to a highest saddle or a product over 0.1 eV lower in 8 of 28 repeated cases (by up to 1.19 eV), and to another sort of outcome in 3. On bare oxides alone, it found a lower one in 4 of 7. "], "members": [{"member": "CH₃", "note": "F* + Si(CH₃)₄ → CH₃* + SiF(CH₃)₃. The whole face can rebuild to a lower form. Its starting surface lies 0.2 eV above its lowest form. Its own record lists a doubt.", "r²SCAN+rVV10": -0.67, "HSE06-D3(BJ)": -0.83, "rev-vdW-DF2": -0.52, "RPBE": 0.28, "ωB97M-V": -0.71}, {"member": "Cl", "note": "F* + SiCl(CH₃)₃ → Cl* + SiF(CH₃)₃. The whole face can rebuild to a lower form. Its starting surface lies 0.2 eV above its lowest form. Its own record lists a doubt.", "r²SCAN+rVV10": -0.9, "HSE06-D3(BJ)": -0.98, "rev-vdW-DF2": -0.74, "RPBE": 0.05, "ωB97M-V": -0.88}, {"member": "NMe₂", "note": "F* + Si(CH₃)₃(NMe₂) → NMe₂* + SiF(CH₃)₃. NMe₂ is dimethylamide. The whole face can rebuild to a lower form. Its starting surface lies 0.2 eV above its lowest form. Its own record lists a doubt.", "r²SCAN+rVV10": -1.56, "HSE06-D3(BJ)": -1.67, "rev-vdW-DF2": -1.28, "RPBE": 0.31, "ωB97M-V": -1.67}], "agreement": {"margin": 0.03, "all methods but RPBE": {"on_each_member's_sign": {"agree": 3, "disagree": 0}, "on_each_pair's_order": {"agree": 3, "disagree": 0}}, "all methods": {"on_each_member's_sign": {"agree": 0, "disagree": 3}, "on_each_pair's_order": {"agree": 1, "disagree": 1, "too_close_to_tell": 1}}, "HSE06-D3(BJ) against r²SCAN+rVV10": {"on_each_member's_sign": {"agree": 3, "disagree": 0}, "on_each_pair's_order": {"agree": 3, "disagree": 0}, "mean_difference": -0.117, "mean_absolute_difference_as_percent_of_the_mean_size": 11.2, "mean_absolute_difference_in_changes_between_members_as_percent_of_their_mean_size": 9.0}, "rev-vdW-DF2 against r²SCAN+rVV10": {"on_each_member's_sign": {"agree": 3, "disagree": 0}, "on_each_pair's_order": {"agree": 3, "disagree": 0}, "mean_difference": 0.197, "mean_absolute_difference_as_percent_of_the_mean_size": 18.8, "mean_absolute_difference_in_changes_between_members_as_percent_of_their_mean_size": 14.6}, "ωB97M-V against r²SCAN+rVV10": {"on_each_member's_sign": {"agree": 3, "disagree": 0}, "on_each_pair's_order": {"agree": 3, "disagree": 0}, "mean_difference": -0.0433, "mean_absolute_difference_as_percent_of_the_mean_size": 5.4, "mean_absolute_difference_in_changes_between_members_as_percent_of_their_mean_size": 14.6}, "RPBE against r²SCAN+rVV10": {"on_each_member's_sign": {"agree": 0, "disagree": 3}, "on_each_pair's_order": {"agree": 1, "disagree": 1, "too_close_to_tell": 1}, "mean_difference": 1.26, "mean_absolute_difference_as_percent_of_the_mean_size": 120.4, "mean_absolute_difference_in_changes_between_members_as_percent_of_their_mean_size": 103.4}}}, {"quantity": "the reaction energy, in eV", "methods_and_checks": ["A model of a step in thermal atomic layer etching. Materials and reagents are varied systematically, so this pair needn't be a known or workable etch. A star marks what is bound to the surface. Each gas is the one written molecule, though some would condense or form dimers, as those of Al and Ga do strongly. Plane-wave PAW DFT on slabs in the DFT code, with no zero-point terms. A learned potential proposed the structures, r²SCAN+rVV10 converged them, and any other method is a single point on those. This sort missed our check against the temperatures at which chlorosilanes begin to exchange Cl for F on fluoride powders, which tests only an order. Over 14 cases, the path's highest point over the free reagent in r²SCAN+rVV10 put 16 of 22 like pairs (73%) in the measured order, where the mark was 75% and chance gives 50%. No other reagent or sort of surface was tested. Si(CH₃)₄, which doesn't react, lay above SiCl₄ on 5 of the 5 fluorides that have both values, where the mark was 5 of 6. No single step's measured barrier was found. RPBE has no dispersion term, so can put a state that dispersion binds, as it does a large adsorbed molecule, far too high. The methods' agreement is therefore also counted without it. A search with twice the effort and another seed led DFT to a highest saddle or a product over 0.1 eV lower in 8 of 28 repeated cases (by up to 1.19 eV), and to another sort of outcome in 3. On bare oxides alone, it found a lower one in 4 of 7. "], "members": [{"member": "CH₃", "note": "F* + Si(CH₃)₄ → CH₃* + SiF(CH₃)₃. The whole face can rebuild to a lower form. The surfaces before and after are each in the lowest form that was found with the ligand on that atom, and not the path's own. Any moves count from a rebuilt surface, 0.21 eV below the prepared one in r²SCAN+rVV10, in which the Hf atom has 5 F and 1 O as neighbours. An O and an F beside that atom have traded sites. Its own record lists a doubt.", "r²SCAN+rVV10": 0.69, "rev-vdW-DF2": 0.73, "RPBE": 0.79, "HSE06-D3(BJ)": 0.69, "ωB97M-V": 0.66}, {"member": "Cl", "note": "F* + SiCl(CH₃)₃ → Cl* + SiF(CH₃)₃. The whole face can rebuild to a lower form. The surfaces before and after are each in the lowest form that was found with the ligand on that atom, and not the path's own. Any moves count from a rebuilt surface, 0.21 eV below the prepared one in r²SCAN+rVV10, in which the Hf atom has 5 F and 1 O as neighbours. An O and an F beside that atom have traded sites. Its own record lists a doubt.", "r²SCAN+rVV10": -0.2, "rev-vdW-DF2": -0.18, "RPBE": -0.08, "HSE06-D3(BJ)": -0.27, "ωB97M-V": -0.2}, {"member": "NMe₂", "note": "F* + Si(CH₃)₃(NMe₂) → NMe₂* + SiF(CH₃)₃. NMe₂ is dimethylamide. The whole face can rebuild to a lower form. The surfaces before and after are each in the lowest form that was found with the ligand on that atom, and not the path's own. Any moves count from a rebuilt surface, 0.21 eV below the prepared one in r²SCAN+rVV10, in which the Hf atom has 5 F and 1 O as neighbours. An O and an F beside that atom have traded sites. Its own record lists a doubt.", "r²SCAN+rVV10": -0.46, "rev-vdW-DF2": -0.4, "RPBE": 0.0, "HSE06-D3(BJ)": -0.5, "ωB97M-V": -0.47}], "agreement": {"margin": 0.03, "all methods but RPBE": {"on_each_member's_sign": {"agree": 3, "disagree": 0}, "on_each_pair's_order": {"agree": 3, "disagree": 0}}, "all methods": {"on_each_member's_sign": {"agree": 2, "disagree": 0, "too_close_to_tell": 1}, "on_each_pair's_order": {"agree": 2, "disagree": 1}}, "rev-vdW-DF2 against r²SCAN+rVV10": {"on_each_member's_sign": {"agree": 3, "disagree": 0}, "on_each_pair's_order": {"agree": 3, "disagree": 0}, "mean_difference": 0.04, "mean_absolute_difference_as_percent_of_the_mean_size": 8.9, "mean_absolute_difference_in_changes_between_members_as_percent_of_their_mean_size": 3.5}, "HSE06-D3(BJ) against r²SCAN+rVV10": {"on_each_member's_sign": {"agree": 3, "disagree": 0}, "on_each_pair's_order": {"agree": 3, "disagree": 0}, "mean_difference": -0.0367, "mean_absolute_difference_as_percent_of_the_mean_size": 8.1, "mean_absolute_difference_in_changes_between_members_as_percent_of_their_mean_size": 6.1}, "ωB97M-V against r²SCAN+rVV10": {"on_each_member's_sign": {"agree": 3, "disagree": 0}, "on_each_pair's_order": {"agree": 3, "disagree": 0}, "mean_difference": -0.0133, "mean_absolute_difference_as_percent_of_the_mean_size": 3.0, "mean_absolute_difference_in_changes_between_members_as_percent_of_their_mean_size": 2.6}, "RPBE against r²SCAN+rVV10": {"on_each_member's_sign": {"agree": 2, "disagree": 0, "too_close_to_tell": 1}, "on_each_pair's_order": {"agree": 2, "disagree": 1}, "mean_difference": 0.227, "mean_absolute_difference_as_percent_of_the_mean_size": 50.4, "mean_absolute_difference_in_changes_between_members_as_percent_of_their_mean_size": 31.3}}}]}